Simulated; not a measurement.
{"formula": "Ca4Cu2Ga3", "space_group": "C2/m", "property": "Bader charges", "method": {"name": "r²SCAN, with Bader's analysis of the density", "program": "our DFT code", "known_error": "In our tests on over 100 crystals, our DFT code's and VASP's mean charges of an element differed by 0.01 e in the median, and by about 0.3 e at most, in perchlorates, where our DFT code's match a calculation with all the electrons."}, "notes": ["Sites are numbered by element in the order of the structure's list, and are given only where an element's atoms differ by 0.05 e or more.", "A Bader charge is not an oxidation state: in a salt it's usually smaller, and in an alloy it also counts how the atoms share the space.", "Our own script averages the atoms' charges, and gives any maximum of the density on a bond between two like atoms of a non-metal or metalloid to those atoms.", "Electrons between the atoms, as in an electride, count as an atom's unless the density has a maximum there."], "structure": {"cell": {"a": 15.345, "b": 4.036, "c": 7.165, "beta": 108.24}, "sites": [["Ca", "4i", 0.2333, 0, 0.1867], ["Ca", "4i", 0.4221, 0, 0.6196], ["Cu", "4i", 0.4118, 0, 0.0487], ["Ga", "2a", 0, 0, 0], ["Ga", "4i", 0.0963, 0, 0.7428]], "relaxed_in": "r²SCAN", "starting_structure": "a calculated one from the Alexandria database"}, "values": {"mean_charges_e": {"Ca": 1.18, "Cu": -0.93, "Ga": -0.96}, "charges_of_unlike_sites_e": {"Ga1": -0.55, "Ga2": -1.16}, "mean_basin_volumes_Å3": {"Ca": 18.7, "Cu": 22.9, "Ga": 30.0}}, "ground_state": {"method": "r²SCAN", "program": "our DFT code", "energy_above_hull_meV_per_atom": 97, "magnetic_order": "none"}, "run_times": {"this_property": ["Our DFT code, r²SCAN single point with Bader charges (9 atoms, 450 k-points): 12 s on 16 vCPUs (AMD EPYC)."]}}